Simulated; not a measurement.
{"formula": "CaP2O6", "space_group": "Cc", "property": "band gap", "method": {"name": "HSE06, without phonons or spin–orbit coupling, but for the values that name the coupling", "program": "dft"}, "notes": ["Coordinates of k are in the reciprocal axes of the conventional cell.", "The remaining notes are on the crystal's structure and ground state.", "A real form can lie above another if it is made at high pressure or temperature. DFT can also misrank two forms, as r²SCAN puts rutile above anatase, and hcp Co above bcc."], "structure": {"cell": {"a": 13.694, "b": 20.015, "c": 6.757, "beta": 94.62}, "sites": [["Ca", "4a", 0, 0.0526, 0], ["Ca", "4a", -0.0005, 0.432, 0.508], ["Ca", "4a", 0.2429, 0.3096, 0.5157], ["Ca", "4a", 0.2569, 0.1919, 0.9923], ["P", "4a", 0.0733, 0.2939, 0.1738], ["P", "4a", 0.0854, 0.1681, 0.6642], ["P", "4a", 0.1696, 0.0703, 0.3736], ["P", "4a", 0.1854, 0.4452, 0.8353], ["P", "4a", 0.3173, 0.445, 0.1964], ["P", "4a", 0.3497, 0.0674, 0.6288], ["P", "4a", 0.4196, 0.1774, 0.3646], ["P", "4a", 0.4368, 0.3131, 0.8367], ["O", "4a", 0.0163, 0.2299, 0.2362], ["O", "4a", 0.0295, 0.3059, 0.951], ["O", "4a", 0.0558, 0.3516, 0.3047], ["O", "4a", 0.0768, 0.146, 0.873], ["O", "4a", 0.1029, 0.0159, 0.2922], ["O", "4a", 0.109, 0.4895, 0.9065], ["O", "4a", 0.1126, 0.1048, 0.5414], ["O", "4a", 0.1565, 0.2236, 0.6451], ["O", "4a", 0.1522, 0.3902, 0.6963], ["O", "4a", 0.1785, 0.2745, 0.1696], ["O", "4a", 0.2069, 0.1196, 0.2351], ["O", "4a", 0.2505, 0.4124, 0.0183], ["O", "4a", 0.2586, 0.0347, 0.502], ["O", "4a", 0.2658, 0.4856, 0.7288], ["O", "4a", 0.3183, 0.1124, 0.7867], ["O", "4a", 0.3172, 0.4007, 0.3732], ["O", "4a", 0.3396, 0.2787, 0.8297], ["O", "4a", 0.3515, 0.2301, 0.4209], ["O", "4a", 0.4037, 0.1073, 0.4674], ["O", "4a", 0.4174, 0.0121, 0.6981], ["O", "4a", 0.4175, 0.4629, 0.1406], ["O", "4a", 0.4217, 0.1623, 0.1483], ["O", "4a", 0.4393, 0.3802, 0.745], ["O", "4a", 0.4789, 0.3134, 0.0656]], "relaxed_in": "r²SCAN", "starting_structure": "a measured one from the Crystallography Open Database"}, "values": {"band_gap_eV": 7.69, "gap_type": "indirect, but nearly direct", "valence_top_at": "zone-boundary point k = (0, 1, 0)", "conduction_bottom_at": "Γ", "least_direct_gap_eV": 7.72, "least_direct_gap_at": "Γ", "band_gap_with_spin_orbit_eV": 7.69}, "ground_state": {"method": "r²SCAN", "program": "dft", "energy_above_hull_meV_per_atom": 18, "band_gap_eV": 6.52, "magnetic_order": "none"}, "notes_on_the_results": {"notes": ["Spin–orbit coupling doesn't change the gap in r²SCAN on this structure, and so is taken not to change HSE06's.", "The remaining notes are on the crystal's structure and ground state.", "The crystal lies 18 meV per atom above another structure of this formula, a measured one (COD 4000621) in space group Cc too but with its atoms arranged differently."], "on_the_method": {"known_error": "In our tests on 19 crystals other than halides to which it gave over 6 eV, HSE06 missed the measured gap, mostly an edge of absorption, by 0.65 eV on average, and was usually too narrow."}}, "run_times": {"this_property": ["HSE06 single point with band energies (72 atoms, 6 k-points, bands at 4 k-points): 82 s on 32 vCPUs (AMD EPYC).", "r²SCAN+SOC single point with band energies (72 atoms, 12 k-points, with a search for the band edges over many further k-points): 9.3 min on 16 vCPUs (AMD EPYC).", "Together these used 3.2 vCPU-hours.", "Of these, the runs added for a study of the band edges with spin–orbit coupling (methods run: r²SCAN+SOC) used 2.5 vCPU-hours.", "A calculation may also rest on runs that weren't added for it."]}}